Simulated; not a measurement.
{"formula": "Sr2Pd6AuSb", "space_group": "C2/m", "property": "optical response and colour of a metal", "method": {"name": "r²SCAN", "program": "dft", "known_error": "In our tests on 21 metals, its reflectance near 633 nm missed the measured one by 4 percentage points in the median, but by 19 to 28 in copper, TiN and AuAl₂, and in an earlier test by 38 in VN."}, "notes": ["The spectrum is that of independent particles, without local fields or spin–orbit coupling. The free electrons' damping isn't calculated, but taken as 0.1 eV. The transitions between bands are smeared by 0.1 eV, and their lifetimes, which would smooth peaks and dips, are left out.", "A reflectance is a flat surface's at normal incidence, and the colour is that of its mirror reflection in daylight. They and ε are means over polarisations. The film is free-standing and has that mean ε, and the sunlight is AM1.5G. The sphere is far smaller than the wavelength, and a value for a range is a mean over photon energy.", "The lowest plasmon is taken as the first energy at which ε₁ rises through zero with an ε₂ under 2, or under 5 if that zero is sharp. The strongest peak of energy loss can lie far higher. Over 8 eV ε₁ often grazes zero, so the plasmon can be many eV wide, and another zero could have counted. Its energy hasn't been tested against measurement."], "values": {"unscreened_plasma_energy_of_free_electrons_eV": 3.2, "least_unscreened_plasma_energy_over_polarisations_eV": 2.72, "polarisation_of_plasmon_and_onset": "in the direction in which the crystal conducts best", "lowest_plasmon_eV": 8.84, "interband_onset_eV": null, "reflectance_percent": {"450 nm": 52, "550 nm": 56, "633 nm": 56, "650 nm": 56}, "permittivity_at_633_nm": {"ε1": -2.3, "ε2": 20}, "interband_ε2": {"0.5 eV": 56, "0.75 eV": 29, "1 eV": 25, "1.25 eV": 20, "1.5 eV": 24, "2 eV": 19, "3 eV": 9.6, "5 eV": 3.7}, "plasmonic_quality_−ε1/ε2_at_633_nm": 0.11, "colour_CIELAB": {"L*": 79, "a*": -1, "b*": 3, "C*": 3}, "sunlight_absorbed_by_an_opaque_piece_percent": 44, "daylight_through_a_10_nm_film_percent": 26, "width_of_hyperbolic_range_eV": 0.0, "absorption_of_a_small_sphere_in_water_um2_per_um3": {"400 to 700 nm": 20, "700 to 1350 nm": 6.0}, "mean_interband_ε2_from_800_to_2500_nm": 28}, "structure": {"cell": {"a": 12.414, "b": 5.47, "c": 8.866, "beta": 133.33}, "sites": [["Sr", "4i", 0.4702, 0, 0.2027], ["Pd", "4i", 0.1656, 0, 0.4138], ["Pd", "8j", 0.2394, 0.2563, 0.7423], ["Au", "2a", 0, 0, 0], ["Sb", "2c", 0, 0, 0.5]], "relaxed_in": "r²SCAN", "starting_structure": "a calculated one from the Alexandria database"}, "ground_state": {"method": "r²SCAN", "program": "dft", "energy_above_hull_meV_per_atom": 87, "magnetic_order": "none"}, "notes_on_the_results": {"notes": ["The free electrons' plasma energy is 3.20 eV (3.6 perpendicular to the bc plane, 3.2 along b and 2.7 along c). The plasmon is given for light polarised in the direction in which the crystal conducts best. That polarisation's ε₁ first rises through zero at 1.20 eV, but with an ε₂ of 23 that is too damped to count as a plasmon. The lowest zero that is sharp, or has little loss, is the plasmon at 8.84 eV.", "For light polarised in the direction in which the crystal conducts best, the ε₂ of the transitions between bands is already over 1 at 0.3 eV, the lowest energy that is looked at, so no onset is given. A clear window, in which it stays under 1 just above the plasmon, is looked for only where the plasmon lies under 5 eV.", "At 633 nm, by axis, ε is −5.1 + 19i at 30° from c, −2.5 + 24i at 13° from a and 0.77 + 17i along b. Depending on the polarisation, the reflectance runs from 50 to 60%, a contrast of 10 points.", "The absorption of a small sphere of it in water has no strong, clear peak between 0.5 and 5 eV, but rises to 92 μm² per μm³ by 5 eV. The sphere's plasmon needs ε₁ near −3.5 and a small ε₂.", "From 5.27 eV to 8 eV, the highest that is looked at, ε₁ is negative for one polarisation and positive for another, and that is the widest of several such stretches. But to count as hyperbolic it has to be larger in size than ε₂ in both, and no such range is 0.05 eV wide. Within that stretch it comes nearest at 6.56 eV, where ε is −0.78 + 3.1i perpendicular to the bc plane and 0.98 + 2.8i along c."]}, "run_times": {"this_property": ["r²SCAN single point with independent-particle optics (10 atoms, 288 k-points, 144-point k-mesh for the optics, 185 bands, k·p interpolation between the k-points): 57 s on 16 vCPUs (AMD EPYC)."]}}